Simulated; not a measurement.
{"material": "Ti₃Ga on Si(111)", "family": "metallic compounds on silicon and germanium", "design": {"semiconductor": "Si", "face": "(111)", "contact": "Ti3Ga"}, "name": "Ti₃Ga on Si(111)", "semiconductor": "Si", "semiconductor_face": "(111)", "contact": "Ti3Ga", "contact_structure": "relaxed from COD 1523233", "contact_space_group": "P6_3/mmc", "spin": "none, so any magnetic order is left out", "terminating_element": null, "segregated_element": null, "method": "Periodic cells of alternating semiconductor and contact, each with two interfaces and its own orientation of the contact, which takes the strain. The learned potential PET-MAD chose each cell's endings and arrangement. Our DFT code then relaxed all but the semiconductor's middle in r²SCAN (PAW, 480 eV). A barrier joins r²SCAN's Fermi level to the bulk's HSE06 band edges through the electrostatic potential in that middle, with spin–orbit coupling in the valence edge. It and the interface energy are means of the cell's two interfaces. The interface energy is against the bulk semiconductor and the strained contact, whose strain energy is the learned potential's, at the chemical potentials given, which are in the middle of any range that is left free, and against the pure element for any added atoms. That with no reservoir has each cell at the potentials that favour it least, of those that the two crystals allow. A relaxation has settled once its forces are under 0.12 eV/Å and the next step promises under 0.03 eV, or once they are under 0.35 eV/Å and two steps have gained under 0.03 eV.", "check_against_measurements": {"summary": "This method failed its comparison with measurements on such contacts. Against published barriers of 12 compound contacts on Si and Ge, half of them sputtered nitrides and most with one reading, it was 0.30 eV off (root mean square). The difference between two contacts was 0.36 eV off, which is worse than the 0.26 eV of predicting none, and had the right sign in only 7 of 18 pairs that differ by 0.2 eV or more. Three of the nitrides, including the worst miss, had an amorphous layer at the interface, which the calculation lacks, but it fails without them too. SiGe and interface energies are unchecked. So these values are this method's, and aren't known to be a real contact's.", "properties": {}}, "notes": ["every interface is clean and at 0 K; the search lets the outer 3 to 4 Å of each crystal mix, which for a reactive metal can take up most or all of the contact, as that may be only 11 Å thick", "the search is short and can miss the lowest arrangement, and the barriers have no image lowering or band bending", "the k-mesh is shifted to leave out the zone's centre, so states at a band's very edge aren't sampled; a negative barrier means that the Fermi level lies in the band, and its size is rough", "VASP supplied the band edges' small steps from the k-mesh to the true extrema, and the spin–orbit shift"], "caution": "Some of these results are doubtful; see the notes after them.", "electron_barrier_eV": 0.41, "hole_barrier_eV": 0.71, "hse06_band_gap_eV": 1.12, "interface_energy_J_per_m2": 0.34, "interface_energy_with_no_reservoir_J_per_m2": 0.5, "values_are": "means over the cells", "cells_without_a_result": 0, "barrier_standard_error_eV": 0.1, "barrier_standard_error_is": "from the 0.14 eV by which such a contact's cells usually scatter", "chemical_potentials_against_the_elements_eV": {"Si": 0.0, "Ti": -0.24, "Ga": -0.72}, "cells": [{"contact_face": "(0001)", "contact_strains_percent": [1.5, 1.5], "area_angstrom2": 115.3, "formula": "Ga23Si141Ti76", "electron_barrier_eV": 0.4, "hole_barrier_eV": 0.72, "interface_energy_J_per_m2": 0.4, "rough_electron_barriers_at_the_semiconductors_upper_and_lower_faces_from_the_field_in_its_middle_eV": [0.47, 0.32], "depth_of_the_deepest_atom_whose_bonding_differs_from_the_bulks_angstrom": 4.0, "k_mesh": [4, 4, 1], "largest_force_eV_per_angstrom": 0.099, "relaxation_settled": true, "thickest_mixed_layer_angstrom": 3.0, "contact_atoms": 99, "contact_atoms_over_3.6_angstrom_from_the_semiconductors": 61, "structure_from_the_learned_potential": {"lattice_angstrom": [[11.539, 0.0, 0.0], [-5.77, 9.993, 0.0], [-0.978, -2.69, 37.857]], "species": ["Ti", "Ti", "Ti", "Ti", "Ti", "Ti", "Ti", "Ti", "Ti", "Ga", "Ti", "Ga", "Ti", "Ga", "Ti", "Ga", "Ga", "Ga", "Si", "Ga", "Ti", "Ti", "Ti", "Ti", "Ti", "Ti", "Ti", "Ti", "Ti", "Ti", "Ti", "Ti", "Si", "Si", "Si", "Si", "Si", "Si", "Si", "Si", "Si", "Si", "Si", "Si", "Si", "Si", "Ti", "Ti", "Si", "Si", "Si", "Si", "Si", "Si", "Si", "Si", "Si", "Si", "Si", "Si", "Si", "Si", "Si", "Si", "Si", "Si", "Si", "Si", "Si", "Si", "Si", "Si", "Si", "Si", "Si", "Si", "Si", "Si", "Si", "Si", "Si", "Si", "Si", "Si", "Si", "Si", "Si", "Si", "Si", "Si", "Si", "Si", "Si", "Si", "Si", "Si", "Si", "Si", "Si", "Si", "Si", "Si", "Si", "Si", "Si", "Si", "Si", "Si", "Si", "Si", "Si", "Si", "Si", "Si", "Si", "Si", "Si", "Si", "Si", "Si", "Si", "Si", "Si", "Si", "Si", "Si", "Si", "Si", "Si", "Si", "Si", "Si", "Si", "Si", "Si", "Si", "Si", "Si", "Si", "Si", "Si", "Si", "Si", "Si", "Si", "Si", "Si", "Si", "Si", "Si", "Si", "Si", "Si", "Si", "Si", "Si", "Si", "Si", "Si", "Si", "Si", "Si", "Si", "Si", "Ti", "Ti", "Si", "Si", "Si", "Si", "Si", "Si", "Si", "Si", "Si", "Si", "Ti", "Ti", "Ti", "Ti", "Ti", "Ti", "Ti", "Ti", "Ti", "Ti", "Ga", "Ga", "Ga", "Ga", "Ti", "Ti", "Ga", "Ti", "Ti", "Ti", "Ti", "Ga", "Ti", "Ti", "Ti", "Ti", "Ti", "Ga", "Ga", "Ti", "Ti", "Ti", "Ga", "Ga", "Ga", "Ga", "Ti", "Ti", "Ti", "Ti", "Ti", "Ti", "Ti", "Ti", "Ti", "Ti", "Ti", "Ti", "Ga", "Ga", "Ga", "Ga", "Ti", "Ti", "Ti", "Ti", "Ti", "Ti", "Ti", "Ti", "Ti", "Ti", "Ti", "Ti"], "cartesian_positions_angstrom": [[3.785, 2.793, -15.132], [5.186, 5.395, -15.12], [2.32, 5.446, -15.074], [2.296, 0.382, -15.032], [5.249, 0.368, -15.039], [8.043, 5.41, -15.024], [10.952, 0.458, -15.008], [6.654, 7.874, -15.007], [8.175, 0.469, -14.993], [6.669, 2.909, -15.008], [-0.497, 5.408, -15.004], [0.882, 2.893, -14.998], [9.547, 2.955, -14.981], [3.794, 7.932, -14.991], [0.882, 7.869, -14.981], [-2.004, 7.89, -14.922], [3.783, 1.066, -13.03], [6.605, 6.256, -12.995], [0.918, 6.255, -13.0], [9.632, 1.345, -12.842], [2.419, 3.732, -12.844], [5.111, 3.729, -12.81], [6.597, 1.311, -12.711], [2.302, 8.711, -12.701], [3.688, 6.241, -12.668], [-1.985, 6.155, -12.644], [5.193, 8.822, -12.624], [0.92, 1.308, -12.614], [8.019, 3.744, -12.555], [-0.371, 3.809, -12.503], [-3.446, 8.62, -12.475], [-0.531, 8.592, -12.376], [3.703, 2.362, -10.98], [1.867, 5.314, -10.965], [5.654, 5.437, -10.912], [8.145, 1.914, -10.753], [3.583, 9.666, -10.711], [-0.33, 6.426, -10.707], [0.966, 9.842, -10.667], [-3.697, 6.415, -10.663], [-2.206, 9.979, -10.617], [1.374, 2.994, -10.579], [-4.939, 9.71, -10.582], [-1.92, 4.415, -10.529], [4.314, 7.404, -10.546], [5.994, 3.107, -10.521], [-0.925, 1.811, -10.205], [1.866, 7.637, -9.958], [1.836, 9.939, -8.343], [-5.668, 9.979, -8.299], [7.69, 6.65, -8.292], [-1.915, 3.448, -8.276], [-0.091, 6.62, -8.267], [1.876, 3.306, -8.273], [3.834, 6.681, -8.28], [-1.964, 9.96, -8.256], [5.793, 3.264, -8.2], [9.593, 1.08, -7.603], [3.837, 4.426, -7.53], [5.757, 7.773, -7.478], [-1.962, 7.766, -7.454], [5.728, 1.045, -7.442], [7.672, 4.446, -7.444], [1.941, 1.12, -7.421], [0.014, 4.439, -7.42], [1.863, 7.744, -7.425], [7.693, 4.442, -5.104], [5.77, 7.773, -5.104], [9.616, 1.11, -5.104], [0.0, 4.442, -5.104], [-1.923, 7.773, -5.104], [1.923, 1.11, -5.104], [3.846, 4.442, -5.104], [1.923, 7.773, -5.104], [5.77, 1.11, -5.104], [-1.923, 5.552, -4.318], [-3.846, 8.883, -4.318], [0.0, 2.221, -4.318], [1.923, 5.552, -4.318], [0.0, 8.883, -4.318], [3.846, 2.221, -4.318], [5.77, 5.552, -4.318], [3.846, 8.883, -4.318], [7.693, 2.221, -4.318], [-1.923, 5.552, -1.963], [-3.846, 8.883, -1.963], [0.0, 2.221, -1.963], [1.923, 5.552, -1.963], [0.0, 8.883, -1.963], [3.846, 2.221, -1.963], [5.77, 5.552, -1.963], [3.846, 8.883, -1.963], [7.693, 2.221, -1.963], [0.0, 6.662, -1.178], [-1.923, 9.993, -1.178], [1.923, 3.331, -1.178], [3.846, 6.662, -1.178], [1.923, 9.993, -1.178], [5.77, 3.331, -1.178], [-3.846, 6.662, -1.178], [0.0, 0.0, -1.178], [-1.923, 3.331, -1.178], [0.0, 6.662, 1.178], [-1.923, 9.993, 1.178], [1.923, 3.331, 1.178], [3.846, 6.662, 1.178], [1.923, 9.993, 1.178], [5.77, 3.331, 1.178], [-3.846, 6.662, 1.178], [5.77, 9.993, 1.178], [-1.923, 3.331, 1.178], [1.923, 7.773, 1.963], [5.77, 1.11, 1.963], [3.846, 4.442, 1.963], [5.77, 7.773, 1.963], [9.616, 1.11, 1.963], [7.693, 4.442, 1.963], [-1.923, 7.773, 1.963], [1.923, 1.11, 1.963], [0.0, 4.442, 1.963], [1.923, 7.773, 4.318], [5.77, 1.11, 4.318], [3.846, 4.442, 4.318], [5.77, 7.773, 4.318], [9.616, 1.11, 4.318], [7.693, 4.442, 4.318], [-1.923, 7.773, 4.318], [1.923, 1.11, 4.318], [0.0, 4.442, 4.318], [3.846, 8.883, 5.104], [7.693, 2.221, 5.104], [5.77, 5.552, 5.104], [-3.846, 8.883, 5.104], [0.0, 2.221, 5.104], [-1.923, 5.552, 5.104], [0.0, 8.883, 5.104], [3.846, 2.221, 5.104], [1.923, 5.552, 5.104], [-0.001, 2.233, 7.432], [3.821, 8.892, 7.441], [-3.834, 8.886, 7.444], [7.638, 2.221, 7.451], [3.879, 2.216, 7.455], [5.761, 5.546, 7.469], [1.879, 5.564, 7.483], [-1.888, 5.558, 7.488], [-0.012, 8.783, 7.531], [-0.005, 0.006, 8.111], [9.584, 3.312, 8.161], [1.944, 3.324, 8.17], [3.835, 6.676, 8.216], [1.893, 9.996, 8.215], [-3.849, 6.664, 8.218], [-1.915, 9.994, 8.235], [5.757, 3.349, 8.34], [-0.002, 6.574, 8.543], [-0.004, 0.089, 10.403], [9.485, 3.283, 10.49], [2.023, 3.322, 10.505], [7.712, 0.216, 10.551], [3.891, 6.766, 10.572], [7.575, 6.709, 10.571], [3.774, 0.204, 10.581], [5.742, 3.42, 10.784], [-1.458, 5.793, 10.928], [1.41, 5.805, 11.06], [9.683, 1.152, 11.387], [5.752, 7.949, 11.398], [1.824, 1.199, 11.394], [5.75, 1.14, 11.492], [3.791, 4.579, 11.535], [7.716, 4.514, 11.539], [-0.034, 3.836, 11.598], [2.288, 8.218, 11.654], [-2.434, 8.199, 11.668], [-0.089, 7.482, 12.004], [4.293, 2.692, 13.493], [-1.506, 2.75, 13.481], [5.694, 5.11, 13.492], [7.064, 2.698, 13.522], [4.242, 7.718, 13.554], [1.322, 2.728, 13.53], [8.594, 0.135, 13.543], [2.763, 0.115, 13.583], [-4.405, 7.738, 13.618], [-0.078, 5.331, 13.639], [11.442, 0.217, 13.735], [2.732, 5.229, 13.752], [-2.908, 5.242, 13.766], [5.688, 0.116, 13.801], [1.413, 7.686, 13.931], [-1.569, 7.693, 13.949], [5.678, 3.529, 15.857], [4.222, 6.026, 15.858], [2.82, 3.548, 15.872], [7.141, 6.014, 15.87], [4.259, 1.019, 15.887], [-0.086, 3.532, 15.886], [8.548, 3.542, 15.884], [7.108, 1.014, 15.901], [10.039, 1.06, 15.91], [1.318, 1.045, 15.917], [5.674, 8.588, 15.934], [2.863, 8.566, 15.979], [-3.035, 8.561, 15.994], [1.383, 5.97, 16.019], [-1.565, 5.959, 16.017], [-0.077, 8.586, 16.067], [-2.999, 5.195, 18.241], [-0.089, 0.226, 18.234], [2.823, 5.213, 18.233], [5.684, 0.235, 18.248], [7.083, 2.734, 18.222], [4.217, 7.727, 18.248], [1.323, 2.748, 18.216], [-1.579, 7.721, 18.257], [5.676, 5.154, 18.212], [8.57, 0.191, 18.239], [-0.087, 5.166, 18.256], [2.79, 0.173, 18.24], [4.272, 2.729, 18.213], [1.412, 7.737, 18.267], [-1.502, 2.745, 18.221], [-4.403, 7.707, 18.246], [5.679, 3.551, 20.516], [2.806, 8.57, 20.547], [-0.089, 3.552, 20.525], [-2.976, 8.507, 20.517], [8.567, 3.573, 20.544], [5.69, 8.596, 20.536], [2.796, 3.612, 20.515], [-0.083, 8.579, 20.537], [-1.579, 5.992, 20.555], [1.318, 1.032, 20.521], [4.218, 6.038, 20.541], [7.089, 1.033, 20.54], [7.158, 5.996, 20.547], [10.053, 1.039, 20.546], [1.392, 6.042, 20.548], [4.278, 1.021, 20.51]]}, "structure_relaxed_in_r2scan": {"lattice_angstrom": [[11.539, 0.0, 0.0], [-5.77, 9.993, 0.0], [-0.965, -2.696, 37.847]], "species": ["Ti", "Ti", "Ti", "Ti", "Ti", "Ti", "Ti", "Ti", "Ti", "Ga", "Ti", "Ga", "Ti", "Ga", "Ti", "Ga", "Ga", "Ga", "Si", "Ga", "Ti", "Ti", "Ti", "Ti", "Ti", "Ti", "Ti", "Ti", "Ti", "Ti", "Ti", "Ti", "Si", "Si", "Si", "Si", "Si", "Si", "Si", "Si", "Si", "Si", "Si", "Si", "Si", "Si", "Ti", "Ti", "Si", "Si", "Si", "Si", "Si", "Si", "Si", "Si", "Si", "Si", "Si", "Si", "Si", "Si", "Si", "Si", "Si", "Si", "Si", "Si", "Si", "Si", "Si", "Si", "Si", "Si", "Si", "Si", "Si", "Si", "Si", "Si", "Si", "Si", "Si", "Si", "Si", "Si", "Si", "Si", "Si", "Si", "Si", "Si", "Si", "Si", "Si", "Si", "Si", "Si", "Si", "Si", "Si", "Si", "Si", "Si", "Si", "Si", "Si", "Si", "Si", "Si", "Si", "Si", "Si", "Si", "Si", "Si", "Si", "Si", "Si", "Si", "Si", "Si", "Si", "Si", "Si", "Si", "Si", "Si", "Si", "Si", "Si", "Si", "Si", "Si", "Si", "Si", "Si", "Si", "Si", "Si", "Si", "Si", "Si", "Si", "Si", "Si", "Si", "Si", "Si", "Si", "Si", "Si", "Si", "Si", "Si", "Si", "Si", "Si", "Si", "Si", "Si", "Si", "Si", "Si", "Ti", "Ti", "Si", "Si", "Si", "Si", "Si", "Si", "Si", "Si", "Si", "Si", "Ti", "Ti", "Ti", "Ti", "Ti", "Ti", "Ti", "Ti", "Ti", "Ti", "Ga", "Ga", "Ga", "Ga", "Ti", "Ti", "Ga", "Ti", "Ti", "Ti", "Ti", "Ga", "Ti", "Ti", "Ti", "Ti", "Ti", "Ga", "Ga", "Ti", "Ti", "Ti", "Ga", "Ga", "Ga", "Ga", "Ti", "Ti", "Ti", "Ti", "Ti", "Ti", "Ti", "Ti", "Ti", "Ti", "Ti", "Ti", "Ga", "Ga", "Ga", "Ga", "Ti", "Ti", "Ti", "Ti", "Ti", "Ti", "Ti", "Ti", "Ti", "Ti", "Ti", "Ti"], "cartesian_positions_angstrom": [[3.78, 2.811, -15.121], [5.173, 5.411, -15.105], [2.323, 5.455, -15.072], [2.289, 0.382, -15.015], [5.204, 0.355, -15.012], [8.054, 5.418, -15.004], [10.934, 0.45, -15.031], [6.632, 7.891, -14.974], [8.144, 0.472, -15.004], [6.651, 2.922, -15.018], [-0.511, 5.426, -15.014], [0.86, 2.903, -15.018], [9.53, 2.951, -14.991], [3.775, 7.935, -14.994], [0.872, 7.886, -14.972], [-2.019, 7.884, -14.908], [3.737, 1.113, -12.999], [6.606, 6.24, -12.965], [0.909, 6.245, -12.98], [9.582, 1.325, -12.858], [2.393, 3.73, -12.838], [5.102, 3.728, -12.812], [6.563, 1.317, -12.731], [2.266, 8.761, -12.703], [3.681, 6.255, -12.678], [-1.974, 6.172, -12.622], [5.153, 8.854, -12.584], [0.862, 1.311, -12.658], [8.057, 3.693, -12.543], [-0.427, 3.795, -12.555], [-3.454, 8.63, -12.444], [-0.556, 8.586, -12.381], [3.681, 2.398, -10.954], [1.902, 5.296, -10.939], [5.64, 5.409, -10.894], [8.102, 1.83, -10.754], [3.562, 9.591, -10.637], [-0.327, 6.429, -10.669], [0.881, 9.839, -10.667], [-3.692, 6.402, -10.637], [-2.155, 9.977, -10.614], [1.316, 2.98, -10.618], [-4.923, 9.695, -10.58], [-1.918, 4.46, -10.528], [4.322, 7.344, -10.537], [6.018, 3.075, -10.566], [-0.988, 1.805, -10.322], [1.87, 7.647, -9.995], [1.843, 9.916, -8.358], [-5.684, 9.985, -8.313], [7.678, 6.652, -8.28], [-1.94, 3.424, -8.274], [-0.094, 6.606, -8.244], [1.858, 3.298, -8.307], [3.834, 6.659, -8.286], [-1.962, 9.977, -8.256], [5.788, 3.261, -8.24], [9.581, 1.084, -7.576], [3.826, 4.411, -7.538], [5.742, 7.776, -7.477], [-1.967, 7.772, -7.451], [5.747, 1.047, -7.444], [7.655, 4.446, -7.444], [1.929, 1.119, -7.422], [0.001, 4.424, -7.416], [1.867, 7.716, -7.422], [7.693, 4.442, -5.104], [5.77, 7.773, -5.104], [9.616, 1.11, -5.104], [0.0, 4.442, -5.104], [-1.923, 7.773, -5.104], [1.923, 1.11, -5.104], [3.846, 4.442, -5.104], [1.923, 7.773, -5.104], [5.77, 1.11, -5.104], [-1.923, 5.552, -4.318], [-3.846, 8.883, -4.318], [0.0, 2.221, -4.318], [1.923, 5.552, -4.318], [0.0, 8.883, -4.318], [3.846, 2.221, -4.318], [5.77, 5.552, -4.318], [3.846, 8.883, -4.318], [7.693, 2.221, -4.318], [-1.923, 5.552, -1.963], [-3.846, 8.883, -1.963], [0.0, 2.221, -1.963], [1.923, 5.552, -1.963], [0.0, 8.883, -1.963], [3.846, 2.221, -1.963], [5.77, 5.552, -1.963], [3.846, 8.883, -1.963], [7.693, 2.221, -1.963], [0.0, 6.662, -1.178], [-1.923, 9.993, -1.178], [1.923, 3.331, -1.178], [3.846, 6.662, -1.178], [1.923, 9.993, -1.178], [5.77, 3.331, -1.178], [-3.846, 6.662, -1.178], [0.0, 0.0, -1.178], [-1.923, 3.331, -1.178], [0.0, 6.662, 1.178], [-1.923, 9.993, 1.178], [1.923, 3.331, 1.178], [3.846, 6.662, 1.178], [1.923, 9.993, 1.178], [5.77, 3.331, 1.178], [-3.846, 6.662, 1.178], [5.77, 9.993, 1.178], [-1.923, 3.331, 1.178], [1.923, 7.773, 1.963], [5.77, 1.11, 1.963], [3.846, 4.442, 1.963], [5.77, 7.773, 1.963], [9.616, 1.11, 1.963], [7.693, 4.442, 1.963], [-1.923, 7.773, 1.963], [1.923, 1.11, 1.963], [0.0, 4.442, 1.963], [1.923, 7.773, 4.318], [5.77, 1.11, 4.318], [3.846, 4.442, 4.318], [5.77, 7.773, 4.318], [9.616, 1.11, 4.318], [7.693, 4.442, 4.318], [-1.923, 7.773, 4.318], [1.923, 1.11, 4.318], [0.0, 4.442, 4.318], [3.846, 8.883, 5.104], [7.693, 2.221, 5.104], [5.77, 5.552, 5.104], [-3.846, 8.883, 5.104], [0.0, 2.221, 5.104], [-1.923, 5.552, 5.104], [0.0, 8.883, 5.104], [3.846, 2.221, 5.104], [1.923, 5.552, 5.104], [0.002, 2.23, 7.43], [3.836, 8.908, 7.433], [-3.839, 8.894, 7.443], [7.639, 2.223, 7.458], [3.876, 2.225, 7.462], [5.768, 5.549, 7.472], [1.872, 5.579, 7.469], [-1.874, 5.571, 7.469], [-0.012, 8.768, 7.53], [-0.0, 0.014, 8.155], [9.59, 3.324, 8.146], [1.937, 3.341, 8.165], [3.831, 6.687, 8.179], [1.896, 9.99, 8.2], [-3.834, 6.67, 8.211], [-1.914, 9.995, 8.217], [5.755, 3.356, 8.361], [-0.005, 6.568, 8.55], [0.01, 0.078, 10.458], [9.503, 3.308, 10.477], [2.003, 3.346, 10.5], [7.729, 0.201, 10.531], [3.847, 6.779, 10.518], [7.586, 6.729, 10.565], [3.778, 0.191, 10.554], [5.735, 3.422, 10.851], [-1.454, 5.819, 11.009], [1.445, 5.813, 11.268], [9.672, 1.175, 11.416], [5.722, 7.905, 11.42], [1.853, 1.218, 11.437], [5.761, 1.116, 11.475], [3.777, 4.597, 11.52], [7.724, 4.513, 11.532], [-0.032, 3.824, 11.682], [2.351, 8.252, 11.738], [-2.461, 8.236, 11.733], [-0.085, 7.554, 12.051], [4.35, 2.694, 13.526], [-1.503, 2.755, 13.577], [5.706, 5.081, 13.529], [7.033, 2.702, 13.561], [4.232, 7.716, 13.648], [1.335, 2.746, 13.624], [8.604, 0.152, 13.644], [2.766, 0.141, 13.689], [-4.386, 7.747, 13.674], [-0.066, 5.304, 13.71], [11.458, 0.209, 13.8], [2.757, 5.236, 13.758], [-2.904, 5.25, 13.758], [5.694, 0.115, 13.806], [1.446, 7.67, 13.982], [-1.597, 7.689, 13.997], [5.686, 3.532, 15.875], [4.228, 6.051, 15.881], [2.831, 3.538, 15.877], [7.147, 6.043, 15.882], [4.264, 1.008, 15.904], [-0.086, 3.535, 15.932], [8.553, 3.546, 15.887], [7.119, 0.997, 15.918], [10.037, 1.078, 15.934], [1.334, 1.061, 15.951], [5.682, 8.577, 15.965], [2.875, 8.572, 16.024], [-3.037, 8.566, 16.041], [1.382, 5.959, 16.029], [-1.557, 5.965, 16.025], [-0.082, 8.576, 16.07], [-2.997, 5.191, 18.254], [-0.088, 0.227, 18.26], [2.828, 5.206, 18.245], [5.686, 0.235, 18.263], [7.09, 2.731, 18.231], [4.216, 7.721, 18.277], [1.326, 2.747, 18.24], [-1.576, 7.723, 18.28], [5.686, 5.153, 18.22], [8.575, 0.186, 18.266], [-0.085, 5.168, 18.28], [2.796, 0.175, 18.271], [4.28, 2.727, 18.215], [1.414, 7.735, 18.275], [-1.499, 2.745, 18.244], [-4.392, 7.706, 18.27], [5.687, 3.552, 20.523], [2.796, 8.563, 20.547], [-0.09, 3.553, 20.531], [-2.979, 8.498, 20.532], [8.564, 3.576, 20.548], [5.694, 8.591, 20.538], [2.794, 3.6, 20.514], [-0.099, 8.579, 20.537], [-1.575, 5.997, 20.568], [1.308, 1.04, 20.534], [4.224, 6.023, 20.544], [7.088, 1.038, 20.543], [7.152, 5.994, 20.554], [10.038, 1.028, 20.549], [1.397, 6.036, 20.55], [4.273, 1.032, 20.51]]}}, {"contact_face": "(0001)", "contact_strains_percent": [3.4, 3.4], "area_angstrom2": 89.7, "formula": "Ga19Si110Ti66", "electron_barrier_eV": 0.43, "hole_barrier_eV": 0.69, "interface_energy_J_per_m2": 0.29, "rough_electron_barriers_at_the_semiconductors_upper_and_lower_faces_from_the_field_in_its_middle_eV": [0.49, 0.36], "depth_of_the_deepest_atom_whose_bonding_differs_from_the_bulks_angstrom": 3.9, "k_mesh": [4, 4, 1], "largest_force_eV_per_angstrom": 0.115, "relaxation_settled": true, "thickest_mixed_layer_angstrom": 2.7, "contact_atoms": 85, "contact_atoms_over_3.6_angstrom_from_the_semiconductors": 54, "structure_from_the_learned_potential": {"lattice_angstrom": [[-1.923, 9.993, 0.0], [-7.693, -6.662, 0.0], [1.474, 1.03, 39.916]], "species": ["Ti", "Ti", "Ti", "Ti", "Ga", "Ti", "Ga", "Ga", "Ti", "Ti", "Ti", "Ti", "Si", "Ga", "Si", "Ti", "Ti", "Ti", "Ti", "Ti", "Ti", "Ti", "Ti", "Ti", "Si", "Si", "Si", "Si", "Si", "Si", "Si", "Si", "Si", "Si", "Ti", "Si", "Si", "Si", "Si", "Si", "Si", "Si", "Si", "Si", "Si", "Si", "Si", "Si", "Si", "Si", "Si", "Si", "Si", "Si", "Si", "Si", "Si", "Si", "Si", "Si", "Si", "Si", "Si", "Si", "Si", "Si", "Si", "Si", "Si", "Si", "Si", "Si", "Si", "Si", "Si", "Si", "Si", "Si", "Si", "Si", "Si", "Si", "Si", "Si", "Si", "Si", "Si", "Si", "Si", "Si", "Si", "Si", "Si", "Si", "Si", "Si", "Si", "Si", "Si", "Si", "Si", "Si", "Si", "Si", "Si", "Si", "Si", "Si", "Si", "Si", "Si", "Si", "Si", "Si", "Si", "Si", "Si", "Si", "Si", "Si", "Si", "Si", "Si", "Si", "Si", "Ti", "Ti", "Si", "Si", "Si", "Si", "Si", "Si", "Si", "Si", "Ti", "Ti", "Ti", "Ti", "Ti", "Ti", "Ti", "Ga", "Ga", "Ga", "Ti", "Ti", "Ti", "Ga", "Ti", "Ti", "Ti", "Ga", "Ti", "Ga", "Ti", "Ti", "Ti", "Ti", "Ga", "Ga", "Ga", "Ti", "Ti", "Ti", "Ti", "Ti", "Ti", "Ti", "Ti", "Ti", "Ti", "Ti", "Ti", "Ga", "Ga", "Ga", "Ti", "Ti", "Ti", "Ti", "Ti", "Ti", "Ga", "Ga", "Ga", "Ti", "Ti", "Ti", "Ti", "Ti", "Ti", "Ti", "Ti", "Ti"], "cartesian_positions_angstrom": [[-4.976, 1.118, -14.962], [-1.987, 1.708, -14.963], [-3.966, 3.939, -14.922], [-5.847, -1.619, -14.915], [-2.98, -1.125, -14.864], [-6.857, -4.375, -14.896], [-6.888, 3.335, -14.855], [-1.084, 4.523, -14.849], [-2.027, 9.534, -14.838], [-5.856, 6.058, -14.828], [-7.818, 0.548, -14.834], [-3.084, 6.661, -14.784], [-0.493, 1.244, -12.928], [-6.134, 0.062, -12.846], [-4.379, 5.384, -12.767], [-3.27, 0.606, -12.738], [-2.354, 3.331, -12.648], [-5.232, 2.8, -12.65], [-7.192, -2.629, -12.541], [-7.161, 4.938, -12.493], [-4.152, -2.288, -12.484], [-3.23, 8.618, -12.404], [-8.076, 2.153, -12.4], [-1.721, 6.144, -12.367], [-3.913, 6.892, -10.777], [-7.893, -4.307, -10.794], [-3.624, 2.042, -10.783], [-5.47, -1.061, -10.712], [-6.585, 3.216, -10.58], [-7.647, -0.051, -10.573], [-9.394, 3.35, -10.553], [-5.588, -3.471, -10.532], [-3.063, -0.53, -10.524], [-1.456, 4.382, -10.502], [-4.072, 4.388, -10.217], [-3.875, 6.678, -8.342], [-1.927, 3.422, -8.324], [-5.859, 3.3, -8.298], [-3.743, -0.056, -8.292], [-7.675, 0.031, -8.224], [-9.597, 3.308, -8.213], [-5.769, -3.338, -8.198], [-3.893, 4.464, -7.497], [-1.89, 1.159, -7.496], [-5.706, 1.089, -7.501], [-1.934, 7.746, -7.471], [-7.694, -2.182, -7.444], [-3.838, -2.241, -7.434], [-7.704, 4.438, -7.417], [-7.693, -2.221, -5.104], [-1.923, 7.773, -5.104], [-5.77, 1.11, -5.104], [-7.693, 4.442, -5.104], [-1.923, 1.11, -5.104], [-3.846, 4.442, -5.104], [-3.846, -2.221, -5.104], [-5.77, -1.11, -4.318], [-7.693, 2.221, -4.318], [-3.846, 2.221, -4.318], [-5.77, 5.552, -4.318], [-7.693, -4.442, -4.318], [-1.923, 5.552, -4.318], [-1.923, -1.11, -4.318], [-5.77, -1.11, -1.963], [-7.693, 2.221, -1.963], [-3.846, 2.221, -1.963], [-5.77, 5.552, -1.963], [-7.693, -4.442, -1.963], [-1.923, 5.552, -1.963], [-1.923, -1.11, -1.963], [-3.846, 0.0, -1.178], [-5.77, 3.331, -1.178], [-1.923, 3.331, -1.178], [-3.846, 6.662, -1.178], [-5.77, -3.331, -1.178], [-7.693, 0.0, -1.178], [-1.923, 9.993, -1.178], [-3.846, 0.0, 1.178], [-5.77, 3.331, 1.178], [-1.923, 3.331, 1.178], [-3.846, 6.662, 1.178], [-5.77, -3.331, 1.178], [-7.693, 0.0, 1.178], [-1.923, 9.993, 1.178], [-1.923, 1.11, 1.963], [-3.846, 4.442, 1.963], [-7.693, -2.221, 1.963], [-1.923, 7.773, 1.963], [-3.846, -2.221, 1.963], [-5.77, 1.11, 1.963], [-7.693, 4.442, 1.963], [-1.923, 1.11, 4.318], [-3.846, 4.442, 4.318], [-7.693, -2.221, 4.318], [-1.923, 7.773, 4.318], [-3.846, -2.221, 4.318], [-5.77, 1.11, 4.318], [-7.693, 4.442, 4.318], [-7.693, -4.442, 5.104], [-1.923, 5.552, 5.104], [-5.77, -1.11, 5.104], [-7.693, 2.221, 5.104], [-1.923, -1.11, 5.104], [-3.846, 2.221, 5.104], [-5.77, 5.552, 5.104], [-7.708, 2.237, 7.413], [-5.77, 5.541, 7.439], [-5.763, -1.105, 7.45], [-1.955, -1.127, 7.459], [-7.733, -4.412, 7.482], [-1.915, 5.506, 7.499], [-3.777, 2.258, 7.532], [-7.692, 0.03, 8.168], [-0.024, -0.009, 8.178], [-5.77, -3.342, 8.184], [-5.788, 3.317, 8.179], [-3.855, 6.64, 8.237], [-3.861, 0.008, 8.257], [-1.862, 3.36, 8.539], [-7.707, 0.167, 10.491], [-6.069, 3.33, 10.491], [-2.034, 9.873, 10.507], [-5.755, -3.41, 10.524], [-3.991, 6.67, 10.596], [-4.054, -0.094, 10.616], [-1.912, 5.037, 10.88], [-8.189, -4.116, 11.036], [-3.996, -2.282, 11.503], [-5.845, 1.226, 11.507], [-7.918, 4.378, 11.537], [-2.032, 7.688, 11.537], [-7.2, -1.835, 11.633], [-4.532, 4.578, 11.643], [-2.076, 0.537, 11.656], [-2.669, 2.995, 12.004], [-7.678, 0.357, 13.306], [-9.546, 2.861, 13.351], [-6.574, 3.241, 13.473], [-2.756, -1.122, 13.666], [-5.7, 6.002, 13.671], [-0.954, 4.302, 13.645], [-5.665, -1.725, 13.716], [-6.72, -4.426, 13.774], [-2.792, 6.563, 13.792], [-4.692, 1.051, 13.836], [-1.833, 1.615, 13.91], [-3.819, 3.876, 13.958], [-9.215, 1.075, 15.876], [-7.3, -1.124, 15.884], [-8.303, 3.878, 15.887], [-4.397, 7.108, 15.907], [-6.333, 1.597, 15.904], [-1.487, -0.115, 15.952], [-5.41, -3.404, 15.928], [-5.479, 4.391, 15.977], [-4.376, -0.582, 15.942], [-2.453, 5.02, 16.008], [-8.209, -3.888, 16.015], [-3.507, 2.113, 16.057], [-4.773, 1.044, 18.233], [-6.654, -4.504, 18.224], [-2.821, 6.636, 18.213], [-5.763, -1.706, 18.216], [-1.883, 9.394, 18.217], [-3.842, 3.858, 18.225], [-7.636, 0.453, 18.195], [-1.841, 1.544, 18.229], [-5.701, 6.017, 18.237], [-8.552, -2.237, 18.232], [-2.789, -1.146, 18.229], [-6.655, 3.289, 18.223], [-4.431, -0.57, 20.491], [-8.274, 3.876, 20.495], [-2.514, 4.994, 20.489], [-7.309, -1.154, 20.489], [-1.535, -0.059, 20.496], [-5.389, 4.386, 20.494], [-3.496, 2.133, 20.488], [-5.415, -3.406, 20.49], [-1.565, 7.691, 20.497], [-6.314, 1.596, 20.496], [-8.226, -3.958, 20.492], [-4.377, 7.151, 20.498], [-4.761, 1.05, 22.752], [-6.648, -4.5, 22.748], [-2.817, 6.625, 22.771], [-5.764, -1.696, 22.758], [-1.885, 9.392, 22.78], [-3.83, 3.855, 22.75], [-7.635, 0.467, 22.779], [-1.849, 1.543, 22.751], [-5.689, 6.006, 22.769], [-8.554, -2.235, 22.745], [-2.785, -1.155, 22.771], [-6.632, 3.299, 22.777]]}, "structure_relaxed_in_r2scan": {"lattice_angstrom": [[-1.923, 9.993, 0.0], [-7.693, -6.662, 0.0], [1.472, 1.016, 39.905]], "species": ["Ti", "Ti", "Ti", "Ti", "Ga", "Ti", "Ga", "Ga", "Ti", "Ti", "Ti", "Ti", "Si", "Ga", "Si", "Ti", "Ti", "Ti", "Ti", "Ti", "Ti", "Ti", "Ti", "Ti", "Si", "Si", "Si", "Si", "Si", "Si", "Si", "Si", "Si", "Si", "Ti", "Si", "Si", "Si", "Si", "Si", "Si", "Si", "Si", "Si", "Si", "Si", "Si", "Si", "Si", "Si", "Si", "Si", "Si", "Si", "Si", "Si", "Si", "Si", "Si", "Si", "Si", "Si", "Si", "Si", "Si", "Si", "Si", "Si", "Si", "Si", "Si", "Si", "Si", "Si", "Si", "Si", "Si", "Si", "Si", "Si", "Si", "Si", "Si", "Si", "Si", "Si", "Si", "Si", "Si", "Si", "Si", "Si", "Si", "Si", "Si", "Si", "Si", "Si", "Si", "Si", "Si", "Si", "Si", "Si", "Si", "Si", "Si", "Si", "Si", "Si", "Si", "Si", "Si", "Si", "Si", "Si", "Si", "Si", "Si", "Si", "Si", "Si", "Si", "Si", "Si", "Ti", "Ti", "Si", "Si", "Si", "Si", "Si", "Si", "Si", "Si", "Ti", "Ti", "Ti", "Ti", "Ti", "Ti", "Ti", "Ga", "Ga", "Ga", "Ti", "Ti", "Ti", "Ga", "Ti", "Ti", "Ti", "Ga", "Ti", "Ga", "Ti", "Ti", "Ti", "Ti", "Ga", "Ga", "Ga", "Ti", "Ti", "Ti", "Ti", "Ti", "Ti", "Ti", "Ti", "Ti", "Ti", "Ti", "Ti", "Ga", "Ga", "Ga", "Ti", "Ti", "Ti", "Ti", "Ti", "Ti", "Ga", "Ga", "Ga", "Ti", "Ti", "Ti", "Ti", "Ti", "Ti", "Ti", "Ti", "Ti"], "cartesian_positions_angstrom": [[-4.989, 1.16, -14.939], [-1.978, 1.739, -15.008], [-3.968, 3.947, -14.913], [-5.816, -1.611, -14.926], [-2.978, -1.151, -14.881], [-6.85, -4.39, -14.923], [-6.887, 3.343, -14.86], [-1.072, 4.522, -14.877], [-2.069, 9.5, -14.836], [-5.906, 6.058, -14.802], [-7.818, 0.546, -14.81], [-3.079, 6.68, -14.757], [-0.484, 1.257, -12.961], [-6.101, 0.034, -12.826], [-4.379, 5.404, -12.732], [-3.211, 0.615, -12.822], [-2.336, 3.323, -12.686], [-5.234, 2.845, -12.656], [-7.11, -2.701, -12.599], [-7.179, 4.964, -12.489], [-4.143, -2.268, -12.448], [-3.21, 8.64, -12.363], [-8.075, 2.107, -12.382], [-1.697, 6.176, -12.371], [-3.851, 6.888, -10.761], [-7.901, -4.351, -10.814], [-3.555, 2.029, -10.807], [-5.521, -1.075, -10.671], [-6.581, 3.204, -10.576], [-7.667, 0.034, -10.542], [-9.345, 3.31, -10.519], [-5.563, -3.476, -10.515], [-3.09, -0.482, -10.556], [-1.39, 4.395, -10.551], [-4.037, 4.363, -10.224], [-3.892, 6.666, -8.342], [-1.953, 3.409, -8.39], [-5.869, 3.299, -8.302], [-3.763, -0.059, -8.313], [-7.686, 0.036, -8.198], [-9.608, 3.311, -8.194], [-5.805, -3.337, -8.199], [-3.892, 4.46, -7.493], [-1.909, 1.164, -7.498], [-5.712, 1.092, -7.492], [-1.956, 7.746, -7.457], [-7.738, -2.188, -7.445], [-3.857, -2.244, -7.441], [-7.709, 4.439, -7.41], [-7.693, -2.221, -5.104], [-1.923, 7.773, -5.104], [-5.77, 1.11, -5.104], [-7.693, 4.442, -5.104], [-1.923, 1.11, -5.104], [-3.846, 4.442, -5.104], [-3.846, -2.221, -5.104], [-5.77, -1.11, -4.318], [-7.693, 2.221, -4.318], [-3.846, 2.221, -4.318], [-5.77, 5.552, -4.318], [-7.693, -4.442, -4.318], [-1.923, 5.552, -4.318], [-1.923, -1.11, -4.318], [-5.77, -1.11, -1.963], [-7.693, 2.221, -1.963], [-3.846, 2.221, -1.963], [-5.77, 5.552, -1.963], [-7.693, -4.442, -1.963], [-1.923, 5.552, -1.963], [-1.923, -1.11, -1.963], [-3.846, 0.0, -1.178], [-5.77, 3.331, -1.178], [-1.923, 3.331, -1.178], [-3.846, 6.662, -1.178], [-5.77, -3.331, -1.178], [-7.693, 0.0, -1.178], [-1.923, 9.993, -1.178], [-3.846, 0.0, 1.178], [-5.77, 3.331, 1.178], [-1.923, 3.331, 1.178], [-3.846, 6.662, 1.178], [-5.77, -3.331, 1.178], [-7.693, 0.0, 1.178], [-1.923, 9.993, 1.178], [-1.923, 1.11, 1.963], [-3.846, 4.442, 1.963], [-7.693, -2.221, 1.963], [-1.923, 7.773, 1.963], [-3.846, -2.221, 1.963], [-5.77, 1.11, 1.963], [-7.693, 4.442, 1.963], [-1.923, 1.11, 4.318], [-3.846, 4.442, 4.318], [-7.693, -2.221, 4.318], [-1.923, 7.773, 4.318], [-3.846, -2.221, 4.318], [-5.77, 1.11, 4.318], [-7.693, 4.442, 4.318], [-7.693, -4.442, 5.104], [-1.923, 5.552, 5.104], [-5.77, -1.11, 5.104], [-7.693, 2.221, 5.104], [-1.923, -1.11, 5.104], [-3.846, 2.221, 5.104], [-5.77, 5.552, 5.104], [-7.701, 2.239, 7.414], [-5.758, 5.558, 7.44], [-5.748, -1.097, 7.45], [-1.936, -1.116, 7.462], [-7.729, -4.4, 7.474], [-1.909, 5.501, 7.475], [-3.757, 2.276, 7.524], [-7.689, 0.024, 8.158], [-0.006, 0.011, 8.186], [-5.762, -3.338, 8.196], [-5.776, 3.328, 8.153], [-3.83, 6.648, 8.244], [-3.845, 0.028, 8.251], [-1.849, 3.375, 8.53], [-7.719, 0.163, 10.49], [-6.07, 3.372, 10.458], [-2.052, 9.945, 10.524], [-5.797, -3.419, 10.541], [-3.988, 6.709, 10.614], [-4.05, -0.055, 10.6], [-1.944, 5.013, 10.858], [-8.106, -4.19, 11.457], [-4.025, -2.257, 11.503], [-5.882, 1.261, 11.493], [-7.874, 4.332, 11.652], [-2.01, 7.748, 11.548], [-7.2, -1.802, 11.68], [-4.505, 4.567, 11.649], [-2.108, 0.503, 11.763], [-2.732, 2.954, 12.019], [-7.638, 0.339, 13.39], [-9.576, 2.843, 13.473], [-6.601, 3.199, 13.647], [-2.765, -1.168, 13.755], [-5.739, 5.933, 13.669], [-0.952, 4.298, 13.709], [-5.695, -1.813, 13.764], [-6.736, -4.468, 13.856], [-2.798, 6.547, 13.789], [-4.677, 0.996, 13.828], [-1.84, 1.619, 13.994], [-3.842, 3.908, 14.001], [-9.227, 1.087, 15.878], [-7.312, -1.156, 15.93], [-8.337, 3.838, 15.947], [-4.415, 7.066, 15.904], [-6.336, 1.557, 15.937], [-1.491, -0.14, 15.994], [-5.365, -3.448, 15.96], [-5.474, 4.383, 16.027], [-4.386, -0.601, 15.954], [-2.413, 4.977, 16.018], [-8.189, -3.87, 16.073], [-3.549, 2.13, 16.064], [-4.772, 1.02, 18.258], [-6.643, -4.519, 18.256], [-2.817, 6.624, 18.222], [-5.759, -1.721, 18.227], [-1.89, 9.377, 18.245], [-3.827, 3.849, 18.249], [-7.628, 0.458, 18.206], [-1.843, 1.539, 18.23], [-5.689, 6.014, 18.267], [-8.548, -2.243, 18.285], [-2.794, -1.151, 18.246], [-6.637, 3.274, 18.24], [-4.436, -0.592, 20.495], [-8.256, 3.85, 20.498], [-2.526, 4.978, 20.498], [-7.295, -1.153, 20.498], [-1.534, -0.066, 20.503], [-5.39, 4.37, 20.504], [-3.484, 2.126, 20.49], [-5.424, -3.398, 20.494], [-1.554, 7.676, 20.509], [-6.31, 1.606, 20.511], [-8.234, -3.985, 20.506], [-4.373, 7.155, 20.503], [-4.758, 1.046, 22.755], [-6.632, -4.526, 22.731], [-2.818, 6.62, 22.779], [-5.753, -1.716, 22.756], [-1.879, 9.39, 22.766], [-3.816, 3.839, 22.751], [-7.622, 0.47, 22.777], [-1.865, 1.529, 22.769], [-5.664, 6.006, 22.76], [-8.55, -2.234, 22.733], [-2.774, -1.18, 22.772], [-6.625, 3.294, 22.787]]}}], "notes_on_the_results": {"notes": ["in all of its cells the two crystals have mixed, so the interface isn't abrupt: the barrier there is that of the mixed layer found, and not of the contact's own crystal and face, and the interface energy includes the heat of that reaction, as far as this thin cell and short search let it go", "the search could add or remove atoms at the chemical potentials given, as if from a reservoir, and the interface energy includes what that gained; had the two crystals been their only source, with pure elements left over, the same cells would give 0.50 J/m², or less if those elements reacted in turn"]}, "run_times": ["structure search with the learned potential PET-MAD, 2 runs (195 to 240 atoms): 951 to 1,326 s each on 16 vCPUs (Intel Xeon).", "r²SCAN relaxation in our DFT code, 2 runs (195 to 240 atoms): 246 to 399 s each on 16 vCPUs (AMD EPYC).", "r²SCAN single point in our DFT code (240 atoms): 1,279 s on 60 vCPUs (AMD EPYC).", "r²SCAN single point in our DFT code (195 atoms): 212 s on 60 vCPUs (AMD EPYC)."]}